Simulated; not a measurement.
{"formula": "V2MoAl", "space_group": "P4/mmm", "property": "Bader charges", "method": {"name": "r²SCAN, with Bader's analysis of the density", "program": "our DFT code", "known_error": "In our tests on over 100 crystals, our DFT code's and VASP's mean charges of an element differed by 0.01 e in the median, and by about 0.3 e at most, in perchlorates, where our DFT code's match a calculation with all the electrons."}, "notes": ["A Bader charge is not an oxidation state: in a salt it's usually smaller, and in an alloy it also counts how the atoms share the space.", "Our own script averages the atoms' charges, and gives any maximum of the density on a bond between two like atoms of a non-metal or metalloid to those atoms.", "Electrons between the atoms, as in an electride, count as an atom's unless the density has a maximum there.", "The remaining notes are on the crystal's structure and ground state.", "r²SCAN can give a metal moments that are too large, or that the real one lacks, and can choose the wrong order."], "values": {"mean_charges_e": {"V": 0.46, "Mo": -0.94, "Al": 0.01}, "mean_basin_volumes_Å3": {"V": 12.2, "Mo": 19.6, "Al": 13.5}}, "structure": {"cell": {"a": 4.23, "c": 3.214}, "sites": [["V", "2e", 0, 0.5, 0.5], ["Mo", "1a", 0, 0, 0], ["Al", "1c", 0.5, 0.5, 0]], "relaxed_in": "r²SCAN", "starting_structure": "a calculated one from the Alexandria database"}, "ground_state": {"method": "r²SCAN", "program": "our DFT code", "energy_above_hull_meV_per_atom": 54, "magnetic_order": "antiferromagnetic"}, "notes_on_the_results": {"notes": ["The remaining notes are on the crystal's structure and ground state.", "Another structure of this formula, one from OQMD in space group Ama2, lies 9 meV per atom below the crystal."]}, "run_times": {"this_property": ["Our DFT code, r²SCAN single point with Bader charges (8 atoms, 1,792 k-points, spin-polarised): 34 s on 16 vCPUs (Intel Xeon)."]}}